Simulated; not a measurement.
{"formula": "Ba2CuSi2O7", "space_group": "C2/c", "property": "magnetic ground state among collinear orders", "method": {"name": "r²SCAN", "program": "dft", "known_error": "On insulators without a U in our tests, it told rightly whether a magnet has a net moment or is an antiferromagnet in 124 of 135, missed measured ordered moments by 0.4 μB on average, and gave an order to 9 of 22 that really have none. Its competing phases and elements may have used one too. Put on one zero, their energies agreed within 0.13 meV per atom in nine of ten, but about one magnetic run in fifty ended in another state."}, "notes": ["The moments are spins alone, and a site's is that within a sphere whose radius is about 0.4 of its atom's shortest bond.", "A label such as O2 counts that element's sites, in the structure's order.", "A real form can lie above another if it is made at high pressure or temperature. DFT can also misrank two forms, as r²SCAN puts rutile above anatase, and hcp Co above bcc."], "caution": "Some of these results are doubtful; see the notes after them.", "structure": {"cell": {"a": 8.64, "b": 10.428, "c": 8.48, "beta": 109.4}, "sites": [["Ba", "8f", 0.23, 0.0433, 0.4692], ["Cu", "4e", 0, 0.7419, 0.25], ["Si", "8f", 0.1155, 0.2679, 0.1421], ["O", "4e", 0, 0.3258, 0.25], ["O", "8f", 0.0494, 0.3432, 0.9648], ["O", "8f", 0.1006, 0.1147, 0.1317], ["O", "8f", 0.2026, 0.1807, 0.7486]], "relaxed_in": "r²SCAN", "starting_structure": "a calculated one from the Materials Project"}, "values": {"magnetic_order": "antiferromagnetic", "kind_of_order_is_decided_in_this_method": true, "net_moment_μB_per_formula_unit": 0.0, "site_moments_μB": {"Cu": [0.68, -0.68], "O2": [0.05, -0.05], "O4": [0.06, -0.06]}, "list_of_orders": [{"order": "the ground state's order (spins opposed in all of the Cu–Cu pairs at 4.95 Å and all at 6.59 Å)", "energy_meV_per_magnetic_atom": -6.3}, {"order": "spins opposed in all of the Cu–Cu pairs at 4.95 Å and half at 6.59 Å", "energy_meV_per_magnetic_atom": -6.2}, {"order": "spins opposed in all of the Cu–Cu pairs at 4.95 Å and none at 6.59 Å", "energy_meV_per_magnetic_atom": -6.1}, {"order": "spins opposed in half of the Cu–Cu pairs at 4.95 Å and all at 6.59 Å", "energy_meV_per_magnetic_atom": -3.2}, {"order": "parallel spins", "energy_meV_per_magnetic_atom": 0}]}, "ground_state": {"method": "r²SCAN", "program": "dft", "energy_above_hull_meV_per_atom": 34}, "notes_on_the_results": {"notes": ["By their coarse meshes of k-points, the list's energies can be several meV off.", "Another structure of this formula, a measured one (COD 9014399) in space group P-42_1m, lies 10 meV per atom below the crystal.", "Spins are opposed in all of the Cu–Cu pairs at 4.95 Å and in all at 6.59 Å. The spins form alternating (001) layers, 4.0 Å apart.", "This is the lowest state found from 11 collinear starts. The list's distances and energies, per Cu, are from rougher runs with fewer k-points, on the structure relaxed from parallel spins. With the full k-points, and relaxed only where that promised a gain, this state lies 6.3 meV per Cu below parallel spins. Relaxing this order promised next to no gain, so its structure is the one to which the parallel start relaxed. The list leaves out further states, from −3.2 up.", "Without a U, the gap in r²SCAN of a compound with moments on an open d shell can be several times too narrow."]}}